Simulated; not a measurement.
{"film": "densified amorphous SiO₂", "guest": "Co", "method": "Plane-wave PAW DFT in our DFT code, at Γ, in fixed periodic cells with one added atom of the guest. Many starts were proposed by a learned potential, and r²SCAN found every structure here, with a cutoff of 330 eV, coarse grids and a held total spin. Energies are single points at those structures, with a free spin and the program's search for lower electronic states, in r²SCAN, r²SCAN+rVV10 and PBEsol at 570 eV, and in HSE06 and DD-PBE0 at 510 eV. (The cutoffs are smooth, and the program's warnings quote their upper ends, 10% higher.) Another method may prefer another site, spin or path than r²SCAN's. DD-PBE0 is PBE0 with 1/ε∞ of exact exchange, here 0.43. A full shell with a wide gap was tested for a magnetic state only in r²SCAN. There is no spin–orbit coupling, and no thermal or zero-point term. A cell's highest filled and lowest empty Kohn–Sham levels are given where they lie at the guest, shifted for its images, which can put them outside the gap.", "cells": "The film is modelled by 5 periodic cells, with no surface, which were chosen from 12 for a low energy and a wide gap. Each was built from chosen groups, with no dangling bond, by Wooten, Winer and Weaire's bond switching on our own rough springs, at a chosen 2.7 g/cm³, so its chemistry is assumed, and a deposited film has more defects. The learned potential PET-MAD-S 1.6 then relaxed each, with or without a brief anneal, and kept whichever of 40 or more local disturbances lowered it, and r²SCAN+rVV10 relaxed it to zero stress. This record uses 2 of them.", "check_against_measurements": "We found no measured energy of solution or charge level to check these against. Ten ions' bonds in silica, two silicate glasses and As₂Se₃ were a mean of 3.7% from those in X-ray absorption, and mostly too long, which missed our mark of 3%. The measured ions have compensating charges nearby, which these lack, and six are in a glass of another composition.", "known_errors": "Cells scatter by a median 0.14 eV, and in 10 trials another seed's first search moved the stablest energy by a mean of 0.15 eV (each about 6% of a typical one), and at worst by 0.65 eV. In cells four times as large, 9 energies at charge +1 moved by a mean of 0.02 eV (about 1%), 16 at +2 by 0.10 eV (2%), and 10 at higher charges by 0.25 eV (5%), and at worst by 0.53 eV. About a tenth of charged sites have a potential that is centred away from the guest, and can be further off. VASP's r²SCAN, at the same structures, differed from 21 energies of solution by a mean of 0.04 eV (1.5%). A search twice as hard found a site over 0.1 eV lower for 16 of 81 charges, and ended that much higher for 3. Real films have rarer and deeper sites, and other defects, than a few small cells do, and their density may differ.", "film_alone": {"atoms_in_a_cell": {"Si": 40, "O": 80}, "density_g_per_cm3": 2.57, "r²SCAN_permittivity_at_Γ_as_a_median_of_three_cells": {"static": 4.32, "optical": 2.33}, "gap_at_Γ_eV": {"r²SCAN": 6.37, "r²SCAN+rVV10": 6.26, "PBEsol": 5.62, "HSE06": 7.54, "DD-PBE0": 10.23}}, "definitions": "An energy of solution is that of moving one atom from its own crystal (ferromagnetic hcp Co, relaxed in each semilocal method on a dense mesh), or from the vacuum, to the lowest site found in a cell. Any electrons go to or from the middle of that method's gap. A real contact sets another Fermi level, and each eV higher adds the charge × 1 eV, so a negative energy needn't mean that the metal dissolves. A charge is the whole cell's, and needn't be the guest's oxidation state. Its images are corrected by Kumagai and Oba's scheme. Charges from −1 to +3 were tried. A learned potential relaxed over 100 starts in a cell, in its voids and its bonds, and at each charge r²SCAN relaxed the lowest few and some others. The guest replaces no atom, so a slow reaction with the film could end lower. A charge has values only if r²SCAN leaves no loose electron, hole or spin in the film in at least half of the cells, though the film's own bonds may take up or give a pair of electrons. A level under 0 or over the gap lies in a band. Two of the film's atoms count as bonded up to 0.33 Å over their covalent radii's sum, unless both are Si, Ge, B or P and they share two or more N, O or C neighbours. A bond is listed as broken or made only if their distance also changes by over 0.5 Å, and a metal's contacts with metals, Si or Ge aren't listed.", "stablest_charge_at_mid-gap": {"r²SCAN": "+1", "r²SCAN+rVV10": "+1", "PBEsol": "+1", "HSE06": "+1", "DD-PBE0": "+2"}, "its_mean_energy_of_solution_eV": {"from_its_crystal": {"r²SCAN": 2.37, "r²SCAN+rVV10": 2.28, "PBEsol": 3.39}, "from_the_free_atom": {"r²SCAN": -2.26, "r²SCAN+rVV10": -2.62, "PBEsol": -2.43, "HSE06": -1.93, "DD-PBE0": -1.98}}, "references'_moments_μB": {"the_free_atom": 3.0, "an_atom_of_its_crystal": {"r²SCAN": 1.8, "r²SCAN+rVV10": 1.7, "PBEsol": 1.6}}, "mean_charge_levels_over_the_valence_edge_eV": {"r²SCAN": {"+3/+2": -1.0, "+2/+1": 2.14, "+1/0": 3.89, "0/−1": 4.79}, "r²SCAN+rVV10": {"+3/+2": -0.99, "+2/+1": 2.13, "+1/0": 3.89, "0/−1": 4.77}, "PBEsol": {"+3/+2": -0.94, "+2/+1": 1.75, "+1/0": 3.45, "0/−1": 4.17}, "HSE06": {"+3/+2": -0.77, "+2/+1": 3.2, "+1/0": 4.75, "0/−1": 5.94}, "DD-PBE0": {"+3/+2": 0.07, "+2/+1": 5.15, "+1/0": 6.25, "0/−1": 8.02}}, "methods_agree_on": {"the_stablest_charge": false, "the_sign_from_its_crystal": true, "the_sign_from_the_free_atom": true}, "by_charge": {"−1": {"mean_from_its_crystal_eV": {"r²SCAN": 4.67, "r²SCAN+rVV10": 4.66, "PBEsol": 5.39}, "mean_from_the_free_atom_eV": {"r²SCAN": 0.04, "r²SCAN+rVV10": -0.23, "PBEsol": -0.43, "HSE06": 1.21, "DD-PBE0": 2.09}, "r²SCAN_lowest_sites": {"cell 1": {"from_its_crystal_eV": 4.52, "charge_correction_in_that_eV": 0.37, "film's_bonds_changed": {"broken": {"Si–O": 1}}, "neighbours_Å": "O 1.93, Si 2.19, O 2.29, O 2.47", "guest's_Bader_charge_e": 0.43, "cell's_moment_μB": 2.0, "guest's_Hirshfeld_moment_μB": 1.89, "highest_filled_level": {"over_the_film's_valence_edge_eV": 5.39, "share_on_the_guest": 0.9}, "atoms_within_3.6_Å_of_the_guest_xyz": "O -0.61 0.57 -1.74; Si 1.98 -0.84 0.41; O -2.14 0.61 0.56; O 0.93 1.99 1.14; Si 0.62 0.18 -2.64; O -1.31 -0.43 2.74; O 1.16 -1.38 -2.58; O 2.67 0.05 1.73; O -1.08 3.01 -0.18; Si -2.42 2.17 0.12; Si -2.64 -0.19 1.89; Si 0.45 3.25 0.23; O 2.16 -2.41 0.90; O 1.89 1.21 -2.57; Si 2.31 1.59 1.94; O 3.34 -0.71 -0.62; O -1.33 -3.28 0.61"}, "cell 2": {"from_its_crystal_eV": 4.81, "charge_correction_in_that_eV": 0.35, "film's_bonds_changed": {"broken": {"Si–O": 1}}, "neighbours_Å": "O 1.88, Si 2.17, O 2.32", "guest's_Bader_charge_e": 0.43, "cell's_moment_μB": 2.0, "guest's_Hirshfeld_moment_μB": 1.89, "highest_filled_level": {"over_the_film's_valence_edge_eV": 5.45, "share_on_the_guest": 0.9}, "atoms_within_3.6_Å_of_the_guest_xyz": "O 0.94 -0.87 -1.38; Si 0.24 1.97 0.88; O -1.93 -0.28 -1.25; O -2.34 -0.25 1.18; Si 2.29 -0.27 -1.92; Si -3.17 -0.14 -0.20; O -1.31 2.66 1.20; O 1.54 -2.14 1.92; Si -1.88 -0.34 2.73; Si -1.70 -0.37 -2.85; O 0.98 2.16 2.38; O 1.05 3.21 0.02; O -0.66 -1.33 3.08; O 2.96 1.12 -1.32; O -0.48 0.48 -3.45"}}}, "0": {"mean_from_its_crystal_eV": {"r²SCAN": 3.07, "r²SCAN+rVV10": 3.03, "PBEsol": 4.04}, "mean_from_the_free_atom_eV": {"r²SCAN": -1.56, "r²SCAN+rVV10": -1.86, "PBEsol": -1.78, "HSE06": -0.96, "DD-PBE0": -0.81}, "r²SCAN_lowest_sites": {"cell 1": {"from_its_crystal_eV": 3.01, "film's_bonds_changed": {"broken": {"Si–O": 1}}, "neighbours_Å": "O 1.84, O 2.15, O 2.31, Si 2.35", "guest's_Bader_charge_e": 0.92, "cell's_moment_μB": 3.0, "guest's_Hirshfeld_moment_μB": 2.6, "highest_filled_level": {"over_the_film's_valence_edge_eV": 2.63, "share_on_the_guest": 0.38}, "lowest_empty_level": {"over_the_film's_valence_edge_eV": 4.32, "share_on_the_guest": 0.85}, "atoms_within_3.6_Å_of_the_guest_xyz": "O -0.38 0.36 -1.76; O -2.02 0.56 0.49; O 1.00 1.85 0.95; Si 2.12 -0.94 0.35; Si 0.78 0.07 -2.81; O -1.21 -0.52 2.61; O -1.01 2.90 -0.30; Si -2.57 -0.26 1.81; O 2.71 -0.03 1.65; Si -2.37 2.12 0.03; Si 0.52 3.18 0.11; O 1.31 -1.48 -2.70; Si 2.37 1.52 1.83; O 2.17 -2.51 0.77; O 2.00 1.12 -2.66; O 3.40 -0.76 -0.71; O -1.25 -3.30 0.50"}, "cell 2": {"from_its_crystal_eV": 3.12, "film's_bonds_changed": {"broken": {"Si–O": 1}}, "neighbours_Å": "O 1.82, O 2.10, Si 2.30, O 2.34", "guest's_Bader_charge_e": 0.9, "cell's_moment_μB": 3.0, "guest's_Hirshfeld_moment_μB": 2.58, "highest_filled_level": {"over_the_film's_valence_edge_eV": 2.78, "share_on_the_guest": 0.38}, "lowest_empty_level": {"over_the_film's_valence_edge_eV": 4.55, "share_on_the_guest": 0.87}, "atoms_within_3.6_Å_of_the_guest_xyz": "O 1.23 -0.77 -1.09; O -1.70 -0.34 -1.19; Si 0.51 2.02 0.97; O -1.98 -0.32 1.20; Si -2.95 -0.21 -0.12; O -1.05 2.58 1.27; Si 2.57 -0.29 -1.79; Si -1.49 -0.45 -2.81; Si -1.63 -0.41 2.81; O -0.23 0.40 -3.33; O 1.28 2.03 2.43; O -0.38 -1.37 3.11; O 1.32 3.18 0.08; O 1.81 -2.21 2.00"}}}, "+1": {"mean_from_its_crystal_eV": {"r²SCAN": 2.37, "r²SCAN+rVV10": 2.28, "PBEsol": 3.39}, "mean_from_the_free_atom_eV": {"r²SCAN": -2.26, "r²SCAN+rVV10": -2.62, "PBEsol": -2.43, "HSE06": -1.93, "DD-PBE0": -1.94}, "r²SCAN_lowest_sites": {"cell 1": {"from_its_crystal_eV": 2.36, "charge_correction_in_that_eV": 0.38, "film's_bonds_changed": "none", "neighbours_Å": "O 2.14, O 2.20, O 2.23, O 2.33", "guest's_Bader_charge_e": 0.83, "cell's_moment_μB": 2.0, "guest's_Hirshfeld_moment_μB": 1.91, "highest_filled_level": {"over_the_film's_valence_edge_eV": 3.41, "share_on_the_guest": 0.91}, "atoms_within_3.6_Å_of_the_guest_xyz": "O -0.94 -0.24 -1.91; O 1.57 1.05 1.13; O -0.37 -2.20 -0.04; O -2.05 0.52 0.97; O -0.95 2.51 -0.13; O 2.68 -0.48 -0.61; O 1.07 1.39 -2.35; Si 2.78 -0.09 0.97; Si -1.66 2.09 1.26; Si -0.04 0.51 -3.10; O -0.51 2.04 2.42; Si -1.08 -2.77 1.36; Si 1.11 2.13 2.33; Si -2.57 -0.64 -2.06; O 1.39 -2.33 -1.97; Si 0.08 -3.05 -1.40; O 2.51 -1.37 1.90; Si -3.07 -0.54 1.71; O -2.51 -2.04 1.53"}, "cell 2": {"from_its_crystal_eV": 2.37, "charge_correction_in_that_eV": 0.38, "film's_bonds_changed": "none", "neighbours_Å": "O 2.20, O 2.24, O 2.36, O 2.37, O 2.46", "guest's_Bader_charge_e": 0.83, "cell's_moment_μB": 2.0, "guest's_Hirshfeld_moment_μB": 1.92, "highest_filled_level": {"over_the_film's_valence_edge_eV": 3.3, "share_on_the_guest": 0.94}, "atoms_within_3.6_Å_of_the_guest_xyz": "O -2.03 0.05 -0.85; O -0.12 0.07 2.24; O -1.39 -1.79 0.67; O 0.57 2.15 -0.83; O 0.70 0.06 -2.35; O 2.20 -0.44 1.25; Si 1.47 0.22 2.53; Si -2.69 -1.31 -0.20; Si 1.22 1.63 -2.25; O -2.36 1.34 2.05; Si -2.76 1.34 -1.56; Si 0.34 -1.31 -3.21; Si -1.36 0.67 3.14; O -0.74 3.20 1.22; Si 0.38 3.51 0.09; O 3.32 -0.71 -1.03"}}}, "+2": {"mean_from_its_crystal_eV": {"r²SCAN": 3.42, "r²SCAN+rVV10": 3.27, "PBEsol": 4.45}, "mean_from_the_free_atom_eV": {"r²SCAN": -1.21, "r²SCAN+rVV10": -1.62, "PBEsol": -1.37, "HSE06": -1.36, "DD-PBE0": -1.98}, "r²SCAN_lowest_sites": {"cell 1": {"from_its_crystal_eV": 3.42, "charge_correction_in_that_eV": 1.51, "film's_bonds_changed": "none", "neighbours_Å": "O 2.03, O 2.09, O 2.17, O 2.22, O 2.26", "guest's_Bader_charge_e": 1.44, "cell's_moment_μB": 3.0, "guest's_Hirshfeld_moment_μB": 2.72, "highest_filled_level": {"over_the_film's_valence_edge_eV": -1.29, "share_on_the_guest": 0.79}, "lowest_empty_level": {"over_the_film's_valence_edge_eV": 1.13, "share_on_the_guest": 0.91}, "atoms_within_3.6_Å_of_the_guest_xyz": "O -1.20 -0.64 -1.51; O 1.28 0.63 1.53; O 0.72 0.92 -1.83; O -1.06 1.92 0.31; O 2.04 -0.96 -0.18; O -2.27 0.05 1.40; Si -0.35 0.09 -2.77; O -0.66 -2.71 0.34; Si 2.46 -0.57 1.38; Si -1.92 1.62 1.70; Si 1.81 2.20 -1.66; O 1.10 3.12 -0.52; Si 0.84 1.70 2.78; O -0.78 1.59 2.87; Si -0.50 3.32 -0.39; Si -2.86 -1.07 -1.64; O 1.07 -2.92 -1.62; Si 2.46 -2.31 -1.09"}, "cell 2": {"from_its_crystal_eV": 3.42, "charge_correction_in_that_eV": 1.51, "film's_bonds_changed": "none", "neighbours_Å": "O 1.99, O 2.03, O 2.04, O 2.04, O 2.50", "guest's_Bader_charge_e": 1.42, "cell's_moment_μB": 3.0, "guest's_Hirshfeld_moment_μB": 2.69, "highest_filled_level": {"over_the_film's_valence_edge_eV": -1.34, "share_on_the_guest": 0.76}, "lowest_empty_level": {"over_the_film's_valence_edge_eV": 0.97, "share_on_the_guest": 0.89}, "atoms_within_3.6_Å_of_the_guest_xyz": "O 0.32 -1.41 -1.36; O -0.64 -0.57 1.84; O -1.38 1.37 0.59; O 1.80 0.95 0.07; O -2.12 -1.01 -0.83; Si -1.64 0.72 2.10; Si -1.18 -2.16 -1.50; Si 1.65 2.56 0.66; Si 1.50 -1.19 -2.56; Si 3.23 0.22 -0.51; Si -0.09 -1.85 2.74; O 0.67 2.43 -2.22; O 2.80 -0.76 -1.71; O 0.36 3.36 0.14; O 0.17 -2.98 1.62; Si -2.56 2.29 -0.18; O -1.36 1.08 -3.00; O 1.02 0.07 -3.40; O 1.47 2.35 2.23"}}}, "+3": {"mean_from_its_crystal_eV": {"r²SCAN": 7.61, "r²SCAN+rVV10": 7.4, "PBEsol": 8.2}, "mean_from_the_free_atom_eV": {"r²SCAN": 2.98, "r²SCAN+rVV10": 2.51, "PBEsol": 2.38, "HSE06": 3.18, "DD-PBE0": 3.06}, "r²SCAN_lowest_sites": {"cell 1": {"from_its_crystal_eV": 7.68, "charge_correction_in_that_eV": 2.77, "film's_bonds_changed": "none", "neighbours_Å": "O 2.02, O 2.08, O 2.15, O 2.19, O 2.23", "guest's_Bader_charge_e": 1.51, "cell's_moment_μB": 4.0, "guest's_Hirshfeld_moment_μB": 2.79, "atoms_within_3.6_Å_of_the_guest_xyz": "O -1.20 -0.65 -1.49; O 1.26 0.61 1.54; O 0.70 0.91 -1.82; O -1.06 1.89 0.32; O 1.99 -0.98 -0.17; O -2.27 0.02 1.41; Si -0.36 0.08 -2.76; O -0.67 -2.74 0.35; Si 2.44 -0.59 1.39; Si -1.92 1.59 1.71; Si 1.80 2.19 -1.64; O 1.09 3.11 -0.51; Si -0.51 3.30 -0.38; Si 0.83 1.68 2.80; O -0.79 1.58 2.88; Si -2.86 -1.07 -1.63; O 1.06 -2.96 -1.60; Si 2.44 -2.33 -1.08"}, "cell 2": {"from_its_crystal_eV": 7.54, "charge_correction_in_that_eV": 3.22, "film's_bonds_changed": {"broken": {"Si–O": 2}, "made": {"Si–O": 2}}, "neighbours_Å": "O 1.76, O 2.11, O 2.14, O 2.24, O 2.27", "guest's_Bader_charge_e": 1.68, "cell's_moment_μB": 4.0, "guest's_Hirshfeld_moment_μB": 3.01, "lowest_empty_level": {"over_the_film's_valence_edge_eV": -1.62, "share_on_the_guest": 0.68}, "atoms_within_3.6_Å_of_the_guest_xyz": "O 1.46 -0.43 -0.89; O 0.60 -1.43 1.43; O -1.46 -0.79 -1.34; O -0.52 1.49 -1.59; O -1.66 0.75 1.35; O 1.64 0.78 1.85; O -0.12 -2.87 -0.61; Si -1.69 0.57 -2.33; Si 1.79 -0.76 2.38; O 2.04 1.93 -1.31; Si 2.71 0.46 -1.53; Si 0.33 -3.01 0.93; Si -1.08 -2.40 -1.82; Si 0.76 2.39 -2.19; Si -2.76 -0.41 1.99; Si -1.76 2.38 1.91"}}}}, "doubts": ["Some of these results are doubtful; see the notes after them."], "notes_on_the_results": {"doubts": ["At charge +3 in cell 1, in r²SCAN, r²SCAN+rVV10, PBEsol, HSE06 and DD-PBE0, a hole lies in the film, or in a new bond between its anions.", "At charge +3 in cell 1, the program questions the state or energy in HSE06 (gap_may_close).", "At charge +3 in cell 2, the program questions the state or energy in DD-PBE0 (changed_orbitals)."]}, "run_times": ["the guest's starting places, by geometry alone, 2 runs: 18 to 19 s each on 4 vCPUs (Intel Xeon).", "relaxations with a learned potential, and not DFT, 20 runs (121 atoms): 5 to 40 s each on one shared H100.", "relaxations at each charge, in r²SCAN at the searches' cutoff, in our DFT code, 2 runs (121 atoms): 254 to 312 s each on one H100.", "single points in r²SCAN, then r²SCAN+rVV10, then PBEsol, with the search for lower states, in our DFT code, 12 runs (120 to 121 atoms): 51 to 474 s each on 8 vCPUs (AMD EPYC, AMD EPYC 9755).", "single points in HSE06, then DD-PBE0, with the search for lower states, in our DFT code, 2 runs (120 atoms): 13 to 21 s each on one H200.", "single points in HSE06, then DD-PBE0, with the search for lower states, in our DFT code, 10 runs (121 atoms): 27 to 67 s each on one H100.", "relaxations of the film with the guest taken out, in r²SCAN at the searches' cutoff, in our DFT code, 2 runs (120 atoms): 231 to 260 s each on 4 vCPUs (AMD EPYC 9755).", "single points in r²SCAN, with the search for lower states, in our DFT code (120 atoms): 40 s on 8 vCPUs (AMD EPYC 9755).", "the free atom in r²SCAN, in our DFT code (1 atoms): 367 s on 8 vCPUs (AMD EPYC).", "the free atom in r²SCAN+rVV10, in our DFT code (1 atoms): 169 s on 8 vCPUs (AMD EPYC).", "the free atom in PBEsol, in our DFT code (1 atoms): 37 s on 8 vCPUs (AMD EPYC).", "the free atom in HSE06, in our DFT code (1 atoms): 197 s on 8 vCPUs (AMD EPYC).", "the free atom in DD-PBE0, in our DFT code (1 atoms): 244 s on 8 vCPUs (AMD EPYC).", "the guest's own crystal, relaxed in r²SCAN, in our DFT code (2 atoms): 24 s on 8 vCPUs (AMD EPYC).", "the guest's own crystal, relaxed in r²SCAN+rVV10, in our DFT code (2 atoms): 17 s on 8 vCPUs (AMD EPYC).", "the guest's own crystal, relaxed in PBEsol, in our DFT code (2 atoms): 10 s on 8 vCPUs (AMD EPYC)."]}